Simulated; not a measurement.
{"material": "P6₃/mcm Hf₅Si₃(10-10) on Cmcm VB(010)", "family": "joints between two conductors", "design": {"substrate": "VB", "film": "Hf5Si3", "fit": 1}, "method": "One abrupt interface between two stoichiometric slabs in vacuum, at 0 K, with the film strained to the substrate. Indices are on the axes of each space group's standard setting. Each crystal was relaxed beforehand in r²SCAN+rVV10 in VASP. The learned potential PET-MAD ranked its faces and endings, and with D3 chose the arrangement, and but for magnetic metals and some other magnets set the film's thinning and inner displacements and each slab's far face, which DFT holds as they are. r²SCAN+rVV10 in our DFT code (PAW, 480 eV, dipole correction) relaxed up to 6 Å on each side of the interface, and the same atoms of each slab alone, for up to three pairs of endings. The values are those of the pair with the highest work of separation less the cost of its two cuts, which is the potential's less what the bare slabs gain in DFT.", "check_against_measurements": {"summary": "The works were compared with published values for 30 pairs. The 6 pairs of solid elements, whose values rest on estimated surface energies, were 0.27 J/m² off (root mean square), but the 24 of a metal on a carbide, nitride or boride, mostly measured as liquid drops and then raised by 28% (the median by which the solid metals' calculated surface energies exceed their liquids' measured surface tensions), were 1.3 J/m² too high on average, and their differences hardly beat predicting none (1.15 against 1.26 J/m²). The work functions of 41 faces, nearly all of elements, were 0.31 eV off, and 0.11 eV too low on average. Works between other compounds, and the distance, are unchecked. About a fifth of the library was added after this comparison: most of its magnets, ordered alloys and semimetals, every crystal of over 24 atoms, and those with Pr, Nd or a noble gas.", "properties": {"work of separation": {"bar": "missed, with an error in a change of 1.18 J/m², against a bar of 0.45 and 1.44 for predicting no change", "least_change_taken_as_resolved": "1.45 J/m²"}, "contact potential": {"bar": "missed, with an error in a change of 0.41 eV, against a bar of 0.30 and 0.82 for predicting no change", "least_change_taken_as_resolved": "0.45 eV"}}}, "warnings": ["Nothing tests how far the two crystals would react in time, or whether this interface could be grown. Other faces, endings or oxygen contents can give very different values."], "substrate": {"formula": "VB", "space_group": "Cmcm", "lattice_lengths_A": [3.031, 7.999, 2.955], "face": "(010)", "cells_in_the_ending": 1, "outer_planes_before_relaxing": "V, B at 0.7 Å, B at 1.7 Å, V at 2.4 Å", "on_the_relaxed_bare_face": "each element's outermost atom lies at a depth of 0.0 Å for V and 0.6 Å for B", "bare_work_function_eV": 4.0}, "film": {"formula": "Hf5Si3", "space_group": "P6_3/mcm", "lattice_lengths_A": [7.846, 7.846, 5.456], "face": "(10-10)", "cells_in_the_ending": 1, "outer_planes_before_relaxing": "Hf₂, Hf₂ at 0.5 Å, Si₂ at 0.9 Å, Si₂ at 2.4 Å", "on_the_relaxed_bare_face": "each element's outermost atom lies at a depth of 0.0 Å for Hf and 0.8 Å for Si", "note": "The lattice lengths are the unstrained crystal's, and the bare levels the strained film's.", "bare_work_function_eV": 4.07}, "fit": "2 cells of Hf₅Si₃(10-10) on 9 of VB(010), with [1-21-3] along [100], in 80.6 Å² and 172 atoms; the film is strained by −0.9% and −5.0% in the plane and +2.0% along its normal", "values": {"work_of_separation_J_per_m2": 4.79, "shortest_distance_across_A": 2.55, "contact_potential_eV": 0.08}, "standard_errors": {"work_of_separation_J_per_m2": 0.09, "contact_potential_eV": 0.13, "shortest_distance_across_A": 0.19}, "definitions": {"work_of_separation_J_per_m2": "The energy to part the interface into two relaxed slabs, with the film still strained.", "shortest_distance_across_A": "The shortest distance between an atom of the substrate and one of the film.", "contact_potential_eV": "The film's work function less the substrate's, on the bare faces that join.", "standard_errors": "Rough allowances for tied endings, a field in a slab, charge in r²SCAN's bands or a semimetal's gap on the k-mesh. They aren't statistical, and leave out the method's own error."}, "search": ["the learned potential PET-MAD, with D3's dispersion, relaxed 48 placings of 6 pairs of endings, and has a work of separation of 5.00 J/m² for this one", "VB ends, before relaxing and in one cell of its face, in V, B at 0.7 Å, B at 1.7 Å, V at 2.4 Å", "Hf₅Si₃ ends, before relaxing and in one cell of its face, in Hf₂, Hf₂ at 0.5 Å, Si₂ at 0.9 Å, Si₂ at 2.4 Å"], "other_endings": ["in the same DFT with Hf₅Si₃ ending in Hf₂Si₂, Hf₂ at 1.7 Å, Hf₂ at 2.3 Å, Si₂ at 2.7 Å, which ranks 0.18 J/m² behind: contact potential −0.19 eV and work of separation 4.61 J/m², with a bare work function of 3.81 eV for Hf₅Si₃ and Si–B nearest across (its joined cell's furthest atom, of Si, moved 0.73 Å)", "in the same DFT with Hf₅Si₃ ending in Si₂, Hf₂ at 0.4 Å, Hf₂ at 0.9 Å, Hf₂Si₂ at 2.7 Å, which ranks 0.41 J/m² behind: contact potential +0.54 eV and work of separation 4.23 J/m², with a bare work function of 4.54 eV for Hf₅Si₃ and Si–B nearest across (its joined cell's furthest atom, of Hf, moved 0.79 Å)", "another pair of endings ties with the first, in this ranking or in the potential's alone, so its values could have come first"], "bonding": "shortest distance across 2.55 Å (Hf–B, the film's atom first); contacts within 1.17 times their covalent radii and 0.7 Å of both atoms' shortest: Hf–B 6.2 per nm² at 2.55–2.62 Å, Hf–V 32.3 per nm² at 2.63–3.29 Å, Si–V 5.0 per nm² at 2.74–2.84 Å", "structure": {"cell_A": [[0.0, 9.092, 0.0], [-8.866, -3.031, 0.0], [0.0, 0.0, 38.4]], "symbols": "V B B V V B B V V B B V V B B V V B B V V B B V V B B V V B B V V B B V V B B V V B B V V B B V V B B V V B B V V B B V V B B V V B B V V B B V V B B V V B B V V B B V V B B V V B B V V B B V V B B V V B B V V B B V Hf Hf Si Si Hf Hf Hf Hf Si Si Si Si Hf Hf Hf Hf Hf Hf Si Si Hf Hf Hf Hf Si Si Si Si Hf Hf Hf Hf Hf Hf Si Si Hf Hf Hf Hf Si Si Si Si Hf Hf Hf Hf Hf Hf Si Si Hf Hf Hf Hf Si Si Si Si Hf Hf Hf Hf", "substrate_atoms": 108, "positions_from_the_learned_potential_A": [[-3.69, -0.0, 7.13], [-5.17, 1.51, 7.7], [-3.69, 1.52, 8.71], [-5.17, 3.03, 9.39], [-3.69, 1.52, 11.03], [-5.17, 0.0, 11.69], [-3.69, 0.0, 12.7], [-5.17, 1.51, 13.38], [-3.69, 0.0, 15.06], [-5.19, 1.5, 15.76], [-3.74, 1.49, 16.76], [-5.29, 3.08, 17.44], [-3.69, 3.03, 7.13], [-5.17, 4.54, 7.7], [-3.69, 4.55, 8.71], [-5.17, 6.06, 9.39], [-3.69, 4.55, 11.03], [-5.17, 3.03, 11.69], [-3.69, 3.03, 12.7], [-5.16, 4.55, 13.37], [-3.7, 3.02, 15.05], [-5.16, 4.53, 15.69], [-3.69, 4.55, 16.76], [-5.13, 6.08, 17.29], [-3.69, 6.06, 7.13], [-5.17, -1.52, 7.7], [-3.69, 7.58, 8.71], [-5.17, 0.0, 9.39], [-3.69, 7.58, 11.03], [-5.17, 6.06, 11.69], [-3.69, 6.06, 12.7], [-5.16, -1.51, 13.37], [-3.68, 6.07, 15.06], [-5.15, -1.49, 15.7], [-3.65, 7.6, 16.76], [-5.26, -0.08, 17.47], [-0.74, -0.0, 7.13], [-2.22, 1.51, 7.7], [-0.74, 1.52, 8.71], [-2.22, 3.03, 9.39], [-0.74, 1.52, 11.03], [-2.22, 0.0, 11.69], [-0.74, 0.0, 12.7], [-2.22, 1.51, 13.37], [-0.74, -0.01, 15.0], [-2.24, 1.49, 15.7], [-0.74, 1.5, 16.62], [-2.25, 3.01, 17.29], [-0.74, 3.03, 7.13], [-2.22, 4.54, 7.7], [-0.74, 4.55, 8.71], [-2.22, 6.06, 9.39], [-0.74, 4.55, 11.03], [-2.22, 3.03, 11.69], [-0.74, 3.03, 12.7], [-2.22, 4.55, 13.37], [-0.77, 3.03, 14.98], [-2.23, 4.56, 15.7], [-0.74, 4.53, 16.61], [-2.1, 6.01, 17.45], [-0.74, 6.06, 7.13], [-2.22, 7.57, 7.7], [-0.74, 7.58, 8.71], [-2.22, 0.0, 9.39], [-0.74, 7.58, 11.03], [-2.22, 6.06, 11.69], [-0.74, 6.06, 12.7], [-2.22, 7.58, 13.38], [-0.75, 6.07, 15.0], [-2.19, 7.59, 15.76], [-0.71, 7.61, 16.72], [-2.12, 0.08, 17.47], [-6.65, 6.06, 7.13], [-8.13, -1.52, 7.7], [-6.65, -1.52, 8.71], [-8.13, 0.0, 9.39], [-6.65, -1.51, 11.03], [-8.13, 6.06, 11.69], [-6.65, 6.06, 12.7], [-8.13, -1.51, 13.35], [-6.62, 6.07, 14.98], [-8.13, -1.52, 15.62], [-6.65, -1.5, 16.62], [-8.2, -0.03, 17.22], [-6.65, -0.0, 7.13], [-8.13, 1.51, 7.7], [-6.65, 1.52, 8.71], [-8.13, 3.03, 9.39], [-6.65, 1.52, 11.03], [-8.13, 0.0, 11.69], [-6.65, -0.0, 12.7], [-8.13, 1.52, 13.36], [-6.64, 0.01, 14.99], [-8.13, 1.5, 15.64], [-6.68, 1.48, 16.72], [-8.12, 3.03, 17.2], [-6.65, 3.03, 7.13], [-8.13, 4.54, 7.7], [-6.65, 4.55, 8.71], [-8.13, 6.06, 9.39], [-6.65, 4.55, 11.03], [-8.13, 3.03, 11.69], [-6.65, 3.03, 12.7], [-8.12, 4.55, 13.36], [-6.64, 3.02, 14.99], [-8.12, 4.56, 15.64], [-6.64, 4.56, 16.61], [-8.06, 6.09, 17.22], [-5.94, 3.76, 31.14], [-1.45, 5.34, 31.14], [-8.75, -0.14, 31.26], [-7.51, 6.2, 31.27], [-7.6, 1.5, 29.55], [-8.66, 4.57, 29.54], [-3.7, 4.55, 28.96], [-1.48, 3.03, 28.97], [-1.24, 5.66, 28.53], [-6.15, 3.44, 28.53], [-8.36, 0.42, 27.05], [-7.89, 5.65, 27.05], [-1.48, 7.58, 26.61], [-8.13, 3.03, 26.62], [-2.0, 4.56, 26.11], [-5.39, 4.54, 26.11], [-8.15, 0.67, 24.34], [-8.1, 5.4, 24.34], [-6.57, 2.93, 24.34], [-0.83, 6.17, 24.34], [-5.41, 4.53, 22.57], [-1.99, 4.57, 22.58], [-1.5, 7.59, 22.09], [-8.13, 3.03, 21.97], [-7.95, 5.68, 21.66], [-8.31, 0.38, 21.66], [-6.01, 3.37, 20.11], [-1.41, 5.73, 20.12], [-8.14, -1.51, 19.63], [-6.02, 5.99, 19.78], [-0.03, 7.65, 19.21], [-7.37, 1.44, 19.21], [-1.51, 0.73, 31.14], [-5.89, -0.73, 31.14], [-4.32, 5.92, 31.26], [-3.08, 3.17, 31.27], [-3.16, 7.56, 29.55], [-4.23, 1.54, 29.54], [-8.13, -1.51, 28.96], [-5.91, 6.06, 28.97], [-5.67, -0.4, 28.53], [-1.72, 0.41, 28.53], [-3.93, 6.48, 27.05], [-3.46, 2.62, 27.05], [-5.91, 1.52, 26.61], [-3.7, 0.0, 26.62], [-6.44, -1.5, 26.11], [-0.96, 1.51, 26.11], [-3.72, 6.73, 24.34], [-3.67, 2.36, 24.34], [-2.14, -0.1, 24.34], [-5.26, 0.11, 24.34], [-0.97, 1.53, 22.6], [-6.42, -1.52, 22.6], [-5.9, 1.51, 22.09], [-3.7, 0.0, 22.09], [-3.48, 2.68, 21.64], [-3.92, 6.42, 21.64], [-1.75, 0.4, 20.15], [-5.65, -0.4, 20.15], [-3.7, 4.55, 19.4], [-1.37, 3.12, 19.78], [-4.03, 1.53, 19.29], [-3.37, 7.57, 19.29]], "relaxed_positions_A": [[-3.69, 0.0, 7.13], [-5.17, 1.51, 7.7], [-3.69, 1.52, 8.71], [-5.17, 3.03, 9.39], [-3.69, 1.52, 11.03], [-5.17, 0.0, 11.69], [-3.69, 0.0, 12.7], [-5.17, 1.51, 13.39], [-3.69, 0.0, 15.08], [-5.19, 1.5, 15.78], [-3.73, 1.49, 16.78], [-5.29, 3.07, 17.46], [-3.69, 3.03, 7.13], [-5.17, 4.54, 7.7], [-3.69, 4.55, 8.71], [-5.17, 6.06, 9.39], [-3.69, 4.55, 11.03], [-5.17, 3.03, 11.69], [-3.69, 3.03, 12.7], [-5.17, 4.55, 13.38], [-3.71, 3.01, 15.07], [-5.16, 4.54, 15.71], [-3.69, 4.55, 16.76], [-5.14, 6.08, 17.33], [-3.69, 6.06, 7.13], [-5.17, -1.52, 7.7], [-3.69, 7.58, 8.71], [-5.17, 0.0, 9.39], [-3.69, 7.58, 11.03], [-5.17, 6.06, 11.69], [-3.69, 6.06, 12.7], [-5.16, -1.51, 13.38], [-3.68, 6.08, 15.07], [-5.16, -1.49, 15.72], [-3.66, 7.6, 16.78], [-5.26, -0.07, 17.49], [-0.74, 0.0, 7.13], [-2.22, 1.51, 7.7], [-0.74, 1.52, 8.71], [-2.22, 3.03, 9.39], [-0.74, 1.52, 11.03], [-2.22, 0.0, 11.69], [-0.74, 0.0, 12.7], [-2.22, 1.51, 13.38], [-0.74, -0.0, 15.01], [-2.23, 1.49, 15.73], [-0.74, 1.5, 16.64], [-2.25, 3.02, 17.33], [-0.74, 3.03, 7.13], [-2.22, 4.54, 7.7], [-0.74, 4.55, 8.71], [-2.22, 6.06, 9.39], [-0.74, 4.55, 11.03], [-2.22, 3.03, 11.69], [-0.74, 3.03, 12.7], [-2.22, 4.55, 13.38], [-0.77, 3.02, 14.98], [-2.23, 4.55, 15.71], [-0.75, 4.53, 16.62], [-2.1, 6.02, 17.46], [-0.74, 6.06, 7.13], [-2.22, 7.57, 7.7], [-0.74, 7.58, 8.71], [-2.22, 0.0, 9.39], [-0.74, 7.58, 11.03], [-2.22, 6.06, 11.69], [-0.74, 6.06, 12.7], [-2.22, 7.58, 13.39], [-0.74, 6.07, 15.01], [-2.2, 7.59, 15.78], [-0.71, 7.61, 16.75], [-2.13, 0.07, 17.49], [-6.65, 6.06, 7.13], [-8.13, -1.52, 7.7], [-6.65, -1.52, 8.71], [-8.13, 0.0, 9.39], [-6.65, -1.51, 11.03], [-8.13, 6.06, 11.69], [-6.65, 6.06, 12.7], [-8.13, -1.52, 13.36], [-6.61, 6.07, 14.98], [-8.13, -1.52, 15.64], [-6.65, -1.5, 16.64], [-8.22, -0.02, 17.26], [-6.65, 0.0, 7.13], [-8.13, 1.51, 7.7], [-6.65, 1.52, 8.71], [-8.13, 3.03, 9.39], [-6.65, 1.52, 11.03], [-8.13, 0.0, 11.69], [-6.65, 0.0, 12.7], [-8.13, 1.52, 13.36], [-6.65, 0.0, 15.01], [-8.14, 1.5, 15.66], [-6.68, 1.48, 16.75], [-8.13, 3.03, 17.23], [-6.65, 3.03, 7.13], [-8.13, 4.54, 7.7], [-6.65, 4.55, 8.71], [-8.13, 6.06, 9.39], [-6.65, 4.55, 11.03], [-8.13, 3.03, 11.69], [-6.65, 3.03, 12.7], [-8.13, 4.55, 13.36], [-6.64, 3.02, 15.01], [-8.12, 4.57, 15.66], [-6.64, 4.56, 16.62], [-8.03, 6.08, 17.26], [-5.94, 3.76, 31.22], [-1.46, 5.33, 31.22], [-8.75, -0.14, 31.34], [-7.51, 6.2, 31.34], [-7.6, 1.5, 29.62], [-8.66, 4.56, 29.62], [-3.7, 4.55, 29.04], [-1.48, 3.03, 29.05], [-1.24, 5.66, 28.61], [-6.15, 3.44, 28.61], [-8.37, 0.42, 27.13], [-7.89, 5.65, 27.13], [-1.48, 7.58, 26.69], [-8.13, 3.03, 26.7], [-2.0, 4.56, 26.19], [-5.39, 4.53, 26.19], [-8.16, 0.67, 24.42], [-8.1, 5.39, 24.42], [-6.57, 2.93, 24.42], [-0.83, 6.17, 24.42], [-5.41, 4.55, 22.68], [-1.98, 4.55, 22.68], [-1.5, 7.58, 22.17], [-8.13, 3.03, 22.04], [-7.96, 5.69, 21.72], [-8.3, 0.37, 21.72], [-5.97, 3.36, 20.2], [-1.43, 5.73, 20.21], [-8.14, -1.52, 19.53], [-6.03, 5.97, 19.85], [-0.06, 7.63, 19.24], [-7.34, 1.47, 19.24], [-1.51, 0.73, 31.22], [-5.89, -0.73, 31.22], [-4.32, 5.92, 31.34], [-3.08, 3.17, 31.34], [-3.16, 7.56, 29.62], [-4.23, 1.53, 29.62], [-8.13, -1.51, 29.04], [-5.91, 6.06, 29.05], [-5.67, -0.41, 28.61], [-1.72, 0.41, 28.61], [-3.93, 6.48, 27.13], [-3.46, 2.62, 27.13], [-5.91, 1.52, 26.69], [-3.7, 0.0, 26.7], [-6.44, -1.5, 26.19], [-0.96, 1.5, 26.19], [-3.72, 6.73, 24.42], [-3.67, 2.36, 24.42], [-2.14, -0.1, 24.42], [-5.26, 0.11, 24.42], [-0.99, 1.52, 22.65], [-6.41, -1.52, 22.65], [-5.9, 1.52, 22.16], [-3.7, 0.0, 22.14], [-3.51, 2.7, 21.7], [-3.89, 6.4, 21.7], [-1.72, 0.39, 20.18], [-5.67, -0.39, 20.18], [-3.7, 4.55, 19.38], [-1.37, 3.13, 19.86], [-4.01, 1.53, 19.32], [-3.39, 7.56, 19.32]], "largest_force_eV_per_A": 0.054}, "run_times": ["structure search with the learned potential PET-MAD and D3 (172 atoms): 321 s on 16 vCPUs (Intel Xeon).", "r²SCAN+rVV10 relaxation of a slab in our DFT code, 7 runs (64 to 172 atoms): 78 to 440 s each on 16 vCPUs (AMD EPYC, Intel Xeon).", "r²SCAN+rVV10 single point of a slab in our DFT code, 7 runs (64 to 172 atoms): 104 to 1,169 s each on 16 vCPUs (Intel Xeon)."]}